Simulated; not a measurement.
{"formula": "Tl3U3TcS8", "space_group": "R-3m", "property": "magnetic ground state among collinear orders", "method": {"name": "r²SCAN+rVV10", "program": "dft", "known_error": "On compounds of Ce, Yb and the actinides in our tests, it told rightly whether a magnet has a net moment or is an antiferromagnet in 29 of 41, and gave moments to 30 of 43 that have no magnetic order. Its competing phases and elements may have used any of our builds. Put on one zero, their energies agreed within 0.13 meV per atom in nine of ten, but about one magnetic run in fifty ended in another state."}, "notes": ["The moments are spins alone, and a site's is that within a sphere whose radius is about 0.4 of its atom's shortest bond.", "A label such as S1 counts that element's sites, in the structure's order.", "The values with spin–orbit coupling rest on a further run, with no atom moved and the spins started along c. All the others leave it out. A small change in an actinide's spin doesn't show that the coupling matters little.", "A partly filled 5f shell has several states in r²SCAN, and a calculation can end in one that is up to 0.1 eV per atom above the lowest, with another gap and another ranking of the magnetic orders.", "The moments on uranium are the spins alone, without the orbital moment, which opposes the spin and is usually as large or larger. The real moments on uranium, and their order, may be quite different, or they may vanish.", "r²SCAN puts the filled 5f levels of uranium too high and the empty ones too low, which can close a gap.", "The ground state's band edges weren't searched for again with spin–orbit coupling, so its gap with that may be too wide. The ground state's two gaps alone don't show whether spin–orbit coupling has inverted the bands.", "r²SCAN+rVV10 can give a metal moments that are too large, or that the real one lacks, and can choose the wrong order."], "caution": "Some of these results are doubtful; see the notes after them.", "structure": {"cell": {"a": 7.693, "c": 23.017}, "sites": [["Tl", "9d", 0.5, 0, 0.5], ["U", "9e", 0.5, 0, 0], ["Tc", "3a", 0, 0, 0], ["S", "6c", 0, 0, 0.2643], ["S", "18h", 0.1541, 0.8459, 0.0632]], "relaxed_in": "r²SCAN+rVV10", "starting_structure": "a calculated one from the Alexandria database"}, "values": {"magnetic_order": "antiferromagnetic", "kind_of_order_is_decided_in_this_method": false, "net_moment_μB_per_formula_unit": 0.0, "site_moments_μB": {"U": [2.17, -2.17], "Tc": [1.05, -1.05], "S1": [0.04, -0.04], "S2": [0.06, -0.06]}, "with_spin_orbit": {"sizes_of_spin_moments_μB": {"U": 2.0, "Tc": 0.97}}, "without_it_on_the_same_k_points": {"sizes_of_spin_moments_μB": {"U": 2.16, "Tc": 1.04}}, "list_of_orders": [{"order": "the ground state's order (spins opposed in none of the U–U pairs at 3.85 Å, all of the Tc–U pairs at 3.85 Å and all of the U–U pairs at 7.99 Å)", "energy_meV_per_magnetic_atom": -1.0}, {"order": "Tc opposed to U (spins opposed in none of the U–U pairs at 3.85 Å, all of the Tc–U pairs at 3.85 Å and none of the U–U pairs at 7.99 Å)", "energy_meV_per_magnetic_atom": 0}, {"order": "spins opposed in 2/3 of the U–U pairs at 3.85 Å, 2/3 of the Tc–U pairs at 3.85 Å and 2/3 of the U–U pairs at 7.99 Å (0.4 μB on Tc)", "energy_meV_per_magnetic_atom": 41}]}, "ground_state": {"method": "r²SCAN+rVV10", "program": "dft", "energy_above_hull_meV_per_atom": 119}, "notes_on_the_results": {"notes": ["By their coarse meshes of k-points, the list's energies can be several meV off.", "The magnetic order is undecided, since the lowest states are too close to rank with confidence. One of them has a net moment of 6.0 μB per formula unit, and the values are for another. Spins are opposed in all of the Tc–U pairs at 3.85 Å and in none of the U–U pairs at 3.85 Å.", "This is the lowest state found from nine collinear starts. The list's distances and energies, per U or Tc atom, are from rougher runs with fewer k-points, on the structure relaxed from parallel spins. With the full k-points, and relaxed only where that promised a gain, this state lies 1.0 meV per U or Tc atom below the state that parallel spins led to. Relaxing this order promised next to no gain, so its structure is the one to which the parallel start relaxed. Some spins of a parallel start turned over by themselves, so there is no relaxed parallel state to compare with. The list leaves out further states, from +45 up."]}}